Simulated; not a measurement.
{"formula": "Nd2NCl2F", "space_group": "Ibam", "property": "orbital make-up of the electronic states", "method": {"name": "r²SCAN, with Löwdin's projections of the states", "program": "our DFT code", "known_error": "In our tests on 61 crystals, our DFT code and VASP agreed within 0.05 eV on a centre and 1 point on a share nine times in ten, but another choice of orbitals often changes a share by 10 to 60% of itself, and typically moves a centre by 0.1 eV, or by 0.3 for an early metal's d and 0.7 for a metal's p."}, "notes": ["Our DFT code projects the states on free atoms' orbitals, made orthogonal by Löwdin's method, and our own script averages over energy, so counts and shares are approximate.", "A shell's centre is the mean energy of the middle 80% of its filled states, over all its element's atoms, and its marks are the means around their 10% and 90% points. Its count includes its share of the bonds, so a formally empty shell has one too.", "What a shell has below the lowest energy that is counted, as in the 2s bands of N, O and F, is left out, so its count can be short.", "Energies are from the valence-band top, and states are counted down to −12 eV. A shell may have gaps between its marks, so its centre is a mean and needn't be a level. Weight in a distant band can pull a mark far out, and the centre too.", "The shares of the highest filled and the lowest empty state are means over any states that are degenerate with them. Those within 0.3 eV can differ, since a flatter band nearby can outweigh that state.", "The rest of the states lies in shells that aren't named, such as most elements' outer s, or in no orbital, as between the atoms. Most metals' empty p shells aren't projected on, so their neighbours' counts and shares take in part of that weight.", "The d shell of Nd is wide enough to take in part of the neighbours' states, so its weight in the filled states can be too high.", "The remaining notes are on the crystal's structure and ground state.", "Nd is calculated as trivalent, with its 4f electrons held in the core, so their moment and levels are left out. Its PAW file is pslibrary's, regenerated with an added f projector that was set by agreement with VASP.", "The gap in r²SCAN is usually too narrow, but the 4f levels that are left out, above all Pr's and Tb's, can really lie inside a wide gap, and make the real one narrower still."], "values": {"filled_shells": {"Nd 5d": {"electrons_per_atom": 1.5, "centre_eV": -2.87, "lower_mark_eV": -8.7, "upper_mark_eV": -0.6}, "N 2p": {"electrons_per_atom": 4.0, "centre_eV": -0.88, "lower_mark_eV": -1.9, "upper_mark_eV": -0.3}, "Cl 3p": {"electrons_per_atom": 5.5, "centre_eV": -3.41, "lower_mark_eV": -4.4, "upper_mark_eV": -2.4}, "F 2p": {"electrons_per_atom": 5.6, "centre_eV": -5.74, "lower_mark_eV": -6.1, "upper_mark_eV": -4.7}}, "shares_within_0.3_eV_of_the_valence_band_top_percent": {"N 2p": 70, "Nd 5d": 21, "Cl 3p": 7, "F 2p": 1, "the rest": 2}, "shares_within_0.3_eV_of_the_conduction_band_bottom_percent": {"Nd 5d": 85, "Cl 3p": 1, "the rest": 14}, "shares_of_the_highest_filled_state_percent": {"N 2p": 72, "Nd 5d": 18, "Cl 3p": 7, "F 2p": 1, "the rest": 2}, "shares_of_the_lowest_empty_state_percent": {"Nd 5d": 85, "the rest": 15}}, "structure": {"cell": {"a": 5.822, "b": 13.546, "c": 5.885}, "sites": [["Nd", "8j", 0.2171, 0.0904, 0], ["N", "4a", 0, 0, 0.25], ["Cl", "8j", 0.2233, 0.3146, 0], ["F", "4b", 0.5, 0, 0.25]], "relaxed_in": "r²SCAN", "starting_structure": "a calculated one, made by putting other elements into a structure from the Materials Project or the Crystallography Open Database and relaxing it with the learned potential PET-OMat"}, "ground_state": {"method": "r²SCAN", "program": "our DFT code", "energy_above_hull_meV_per_atom": 0, "magnetic_order_without_4f_moments": "none"}, "run_times": {"this_property": ["Our DFT code, r²SCAN single point with density of states (12 atoms, 5×5×5 k-mesh, 11×11×11 k-mesh for the density of states): 23 s on 16 vCPUs (Intel Xeon)."]}}